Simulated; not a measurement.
{"step": "Ni(CH3N(CH3)CH2C(CH3)O)* → Ni* + CH3N(CH3)CH2C(CH3)O*", "face": "NiAl(110)", "about": "Part of a network of reactions for the thermal atomic layer deposition of NiAl on itself. The slab was cut from the crystal at rev-vdW-DF2's lattice (a = 2.881 Å), and is 6.2 Å thick, with its lowest 50% of atoms held and Al and Ni outermost. In rev-vdW-DF2 it had the lowest surface energy of 8 endings of 5 low-index faces that aren't polar, each in its smallest cell, at chemical potentials midway between those of the film's equilibria with its two neighbouring solids. In rev-vdW-DF2's tests of this slab with Cl, CO and an adatom, a finer k-mesh than the energies' moved an energy of adsorption by up to 0.02 eV (1.2%), a wider cell (where the site was the same) by 0.01 eV (1.1%), and more held layers by 0.04 eV (2.9%), where the percentages are of those energies' mean size.", "method": "Plane-wave PAW DFT in our DFT code. rev-vdW-DF2 made the structures and vibrations, from starts that learned potentials proposed, and r²SCAN+rVV10, optB88-vdW and RPBE are single points on those structures. optB88-vdW is close kin to rev-vdW-DF2, so their agreement shows little, and RPBE has no dispersion, so it binds large fragments too weakly. A star marks what is adsorbed. Each fragment is alone in its cell on a clean face, where a film that grows is crowded and rough. Energies are electronic, with no zero-point energy unless they say so. The slab is Al32Ni32, with its lowest 32 atoms held, in a cell of 0.94 nm² by 25 Å, with a dipole correction. Its k-mesh is 2×2 shifted for structures and 3×3 for energies, which are extrapolated from a Gaussian smearing of 0.2 eV. Each energy had a search for lower electronic states. rev-vdW-DF2's also tested for a magnet, and the other methods have spin only where it found one. Wavenumbers are with the slab held still, so by the reduced mass the stretch of a bond to one of its atoms is too low, by up to about half where that atom is much the lighter. Reactants and products are each at their lowest found, and apart, from runs that aren't among those timed here. Atoms count as bonded within 1.22 times the sum of their covalent radii plus 0.1 Å, and hollows of different stacking aren't told apart.", "search": "The learned potential PET-MAD began 32 scans, and refined the lowest, which it also tried at 24 other places. Another learned potential climbed from 32 copies of the lowest tops. DFT tried 2 of the lowest paths, and a lower one may exist. Moves between sites and conformers are taken to be faster than the step. One calculator jumped between all these structures, which is the likely cause of any warning on its trajectory's energy.", "known_errors": ["Against 15 barriers of small molecules on Ru, Rh, Ir and NiAl, derived from measurements (three are those of functionals that match molecular beams, one of them RPBE), the mean absolute error was 0.41 eV (46% of the mean size) in rev-vdW-DF2, 0.50 (55%) in r²SCAN+rVV10, 0.35 (39%) in optB88-vdW and 0.16 (18%) in RPBE. On average rev-vdW-DF2 put the 7 from the gas 0.56 eV (77%) too low, the 5 splittings on the surface 0.29 eV (31%) too low and the 3 recombinations 0.28 eV (22%) too high. In rev-vdW-DF2, 29 differences between them of over 0.2 eV (0.87 on average) were 58% off, and 86% had the right sign. So rev-vdW-DF2 missed our pass mark (0.2 eV and 25%, with differences under 50% off and 85% right in sign). RPBE met it. Trends between faces are barely tested. No measured case had a halogen, a precursor or a large ligand, or was on Mo or a silicide.", "In all 26 whole reactions that were checked against tabulated enthalpies (of metal halides, carbonyls and RuO₄), all four methods put the way from the gaseous precursor to the film too far uphill, by a mean 1.6 to 1.9 eV a molecule (47% to 57% of the mean size). Their spread doesn't show this error, and how it's shared among the steps is unknown.", "A random 162 steps were searched again on PET-MAD alone, about three times as hard and from another seed. In rev-vdW-DF2 its top was over 0.1 eV lower (about 14% of a typical barrier) in 24, and that much higher in 11. Only 10 of the lower ones were converged saddles that lead to the products, and those were at most 0.5 eV lower.", "As a test of the program alone, VASP made r²SCAN+rVV10 single points on the same structures for 1099 steps of smaller fragments without spin. Its barriers differed from our DFT code's by a mean 0.004 eV (0.6% of their mean size), and by at most 0.03."], "outcome": "The top is a saddle that was converged on DFT's forces, with a negative curvature along its mode. DFT relaxations from its two sides gave the structures before and after it. Those could stop at 0.05 eV/Å, so either may be a shelf and no true minimum.", "top_above_the_reactants_eV": {"r²SCAN+rVV10": 1.09, "RPBE": 1.48}, "reaction_energy_eV": {"rev-vdW-DF2": 0.29, "r²SCAN+rVV10": 0.41, "optB88-vdW": 0.29, "RPBE": 0.78, "range": "0.49 eV, 111% of their mean size (0.12 eV without RPBE)", "signs": "agree"}, "rates": {"about": "By transition-state theory, at kT/h over the highest in free energy of the top and the two sides, with no tunnelling, diffusion or count of equivalent paths. Where two fragments meet, a constant is per site, and is to be multiplied by both coverages. The adsorbate's atoms vibrate harmonically on a rigid slab, with imaginary modes and those under 50 cm⁻¹ raised to that, which understates the entropy of what is loosely bound.", "°C": [200, 300, 400], "forward": {"rev-vdW-DF2_zero_point_change_to_the_top_eV": -0.03, "rev-vdW-DF2_prefactor_over_the_top_at_300_°C_per_s": "3.2e+11", "log10_rate_constant_per_s": {"rev-vdW-DF2": [1.2, 3.0, 4.2], "r²SCAN+rVV10": [0.2, 2.2, 3.6], "optB88-vdW": [1.2, 2.9, 4.2], "RPBE": [-4.0, -1.3, 0.6], "range": [5.2, 4.3, 3.6], "range_without_RPBE": [1.0, 0.8, 0.6]}}, "backward": {"rev-vdW-DF2_zero_point_change_to_the_top_eV": -0.03, "rev-vdW-DF2_prefactor_over_the_top_at_300_°C_per_s": "6.2e+12", "log10_rate_constant_per_s": {"rev-vdW-DF2": [5.6, 6.9, 7.8], "r²SCAN+rVV10": [5.9, 7.1, 8.0], "optB88-vdW": [5.5, 6.8, 7.7], "RPBE": [5.7, 6.9, 7.8], "range": [0.4, 0.3, 0.3], "range_without_RPBE": [0.4, 0.3, 0.3]}}}, "in_rev-vdW-DF2": {"apart": {"Ni(CH3N(CH3)CH2C(CH3)O)*": "Ni to 2 Al and 2 Ni; O to 1 Al", "Ni*": "Ni to 2 Al and 2 Ni", "CH3N(CH3)CH2C(CH3)O*": "C to 1 Ni; O to 2 Al; N to 1 Al"}, "along_the_path": {"before": {"eV_against_the_top_on_the_structures_mesh": -0.69, "parting_Ni1–C6_Å": 1.93, "bonded": "Ni to 2 Al and 2 Ni; O to 1 Al; N to 1 Al"}, "top": {"eV_against_the_top_on_the_structures_mesh": 0.0, "parting_Ni1–C6_Å": 2.66, "bonded": "Ni to 2 Al and 2 Ni; C to 1 Ni; O to 1 Al; N to 1 Al"}, "after": {"eV_against_the_top_on_the_structures_mesh": -0.31, "parting_Ni1–C6_Å": 3.86, "bonded": "Ni to 2 Al and 1 Ni; C to 1 Ni; O to 1 Al; N to 1 Al"}}, "at_the_top": {"bonds_to_the_slab_Å": {"Ni1–Ni(s)": [2.24, 2.57], "Ni1–Al(s)": [2.25, 2.82], "C6–Ni(s)": [2.06], "O7–Al(s)": [1.82], "N11–Al(s)": [2.19]}, "own_bonds_Å": {"C2–C6": 1.54, "C6–O7": 1.42, "C6–C8": 1.54, "C8–N11": 1.49, "N11–C12": 1.49, "N11–C16": 1.49}, "bader_charge_e": -1.57, "bader_charges_e": {"Ni1": -0.46, "C2": -0.01, "C6": 0.34, "O7": -1.26, "C8": 0.29, "N11": -1.09, "C12": 0.28, "C16": 0.27}, "work_function_eV": {"clean": 4.89, "with_it": 3.67}, "d_band_centre_of_the_bonded_atoms_when_clean_eV": -1.53, "largest_move_of_a_slab_atom_Å": 0.26, "wavenumbers_cm-1": "70i 68 80 105 144 154 174 207 211 213 240 284 295 309 335 363 403 452 502 533 574 790 829 894 910 981 986 1011 1023 1073 1114 1131 1164 1217 1273 1337 1349 1361 1376 1384 1408 1420 1427 1429 1441 1445 2748 2802 2847 2887 2905 2910 2942 2984 2992 3021 3043", "structure_Å": "Ni1 0.00 0.00 1.55; C2 2.39 -0.08 2.82; H3 1.40 -0.57 2.99; H4 3.05 -0.83 2.35; H5 2.82 0.14 3.82; C6 2.32 1.22 2.00; O7 3.64 1.70 1.83; C8 1.45 2.16 2.85; H9 1.86 2.20 3.88; H10 0.44 1.69 2.92; N11 1.24 3.56 2.39; C12 -0.01 4.08 3.01; H13 0.05 3.99 4.11; H14 -0.13 5.14 2.73; H15 -0.87 3.52 2.62; C16 2.37 4.39 2.89; H17 2.22 5.43 2.57; H18 3.32 4.01 2.49; H19 2.39 4.35 3.99; Al(s) -0.77 1.36 -0.08; Al(s) -2.23 -1.03 0.15; Ni(s) 1.72 1.18 0.03; Ni(s) 0.24 -1.27 -0.29; Al(s) 4.35 1.29 0.21; Al(s) 1.05 3.64 0.22"}}, "run_times": ["a search for a fragment's poses with the learned potential PET-MAD (83 atoms): 683 s on 16 vCPUs (AMD EPYC).", "a search for a step's saddles with the learned potential PET-MAD (83 atoms): 2,242 s on 16 vCPUs (AMD EPYC).", "rev-vdW-DF2 search for a saddle and its ends in our DFT code, with the learned potential PET-MAD choosing the steps, 2 runs (83 atoms): 533 to 820 s each on 16 vCPUs (AMD EPYC).", "rev-vdW-DF2 relaxation of a slab in our DFT code (64 atoms): 23 s on 16 vCPUs (AMD EPYC).", "rev-vdW-DF2 single point on a slab in our DFT code, with a search for lower electronic states, 3 runs (64 to 83 atoms): 12 to 276 s each on 16 vCPUs (AMD EPYC).", "r²SCAN+rVV10 single point on a slab in our DFT code, with a search for lower electronic states, 2 runs (64 to 83 atoms): 68 to 167 s each on 16 vCPUs (AMD EPYC).", "optB88-vdW single point on a slab in our DFT code, with a search for lower electronic states, 2 runs (64 to 83 atoms): 25 to 46 s each on 16 vCPUs (AMD EPYC).", "RPBE single point on a slab in our DFT code, with a search for lower electronic states, 2 runs (64 to 83 atoms): 17 to 38 s each on 16 vCPUs (AMD EPYC).", "searches for saddles and their ends with a learned potential, and not DFT (83 atoms): 7 s on one shared H100.", "rev-vdW-DF2 force constants of an adsorbate by finite differences in our DFT code, 4 runs (83 atoms): 348 to 725 s each on 16 vCPUs (AMD EPYC)."]}